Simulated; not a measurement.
{"formula": "Mg3RhSn", "space_group": "Cmcm", "property": "orbital make-up of the electronic states", "method": {"name": "r²SCAN, with Löwdin's projections of the states", "program": "our DFT code", "known_error": "In our tests on 61 crystals, our DFT code and VASP agreed within 0.05 eV on a centre and 1 point on a share nine times in ten, but another choice of orbitals often changes a share by 10 to 60% of itself, and typically moves a centre by 0.1 eV, or by 0.3 for an early metal's d and 0.7 for a metal's p."}, "notes": ["Our DFT code projects the states on free atoms' orbitals, made orthogonal by Löwdin's method, and our own script averages over energy, so counts and shares are approximate.", "A shell's centre is the mean energy of the middle 80% of its filled states, over all its element's atoms, and its marks are the means around their 10% and 90% points. Its count includes its share of the bonds, so a formally empty shell has one too.", "Energies are from the Fermi level, and states are counted down to −12 eV, or −17 for Sn 5s and Sn 5p. A shell may have gaps between its marks, so its centre is a mean and needn't be a level. Weight in a distant band can pull a mark far out, and the centre too.", "Densities of states are of both spins, and are converged to about 5%, except beside narrow peaks and in dips. Those at the Fermi level are averaged over about 0.1 eV, so beside a steep edge they take in its tail.", "The rest of the states lies in shells that aren't named, such as most elements' outer s, or in no orbital, as between the atoms. Most metals' empty p shells aren't projected on, so their neighbours' counts and shares take in part of that weight.", "These states are calculated without spin–orbit coupling, which would split Sn 5p."], "structure": {"cell": {"a": 4.456, "b": 9.902, "c": 8.832}, "sites": [["Mg", "4c", 0, 0.4175, 0.25], ["Mg", "8f", 0, 0.2999, 0.5882], ["Rh", "4c", 0, 0.1429, 0.25], ["Sn", "4a", 0, 0, 0]], "relaxed_in": "r²SCAN", "starting_structure": "a calculated one from the Alexandria database"}, "values": {"filled_shells": {"Rh 4d": {"electrons_per_atom": 8.8, "centre_eV": -2.47, "lower_mark_eV": -3.7, "upper_mark_eV": -1.3}, "Sn 5s": {"electrons_per_atom": 1.7, "centre_eV": -7.85, "lower_mark_eV": -9.1, "upper_mark_eV": -3.2}, "Sn 5p": {"electrons_per_atom": 3.7, "centre_eV": -3.01, "lower_mark_eV": -5.3, "upper_mark_eV": -0.5}}, "states_at_the_fermi_level_per_eV_per_atom": 0.4, "mean_states_per_eV_per_atom_in_ranges_from_the_fermi_level": {"−1.5 to 0 eV": 0.43, "−0.3 to 0 eV": 0.41, "0 to 0.3 eV": 0.39, "0 to 1.5 eV": 0.28}, "shares_at_the_fermi_level_percent": {"Sn 5p": 35, "Rh 4d": 27, "Sn 5s": 2, "the rest": 35}, "states_at_the_fermi_level_per_eV_per_atom_of_its_element": {"Rh 4d": 0.54, "Sn 5s": 0.05, "Sn 5p": 0.71}}, "ground_state": {"method": "r²SCAN", "program": "our DFT code", "energy_above_hull_meV_per_atom": 2, "magnetic_order": "none"}, "notes_on_the_results": {"notes": ["Within 1.5 eV of the Fermi level the density of states, per eV and atom and averaged over about 0.1 eV, is highest (0.58) at −1.10 eV. Within 1.5 eV of the Fermi level it is lowest (0.18) at the upper end of that range."]}, "run_times": {"this_property": ["Our DFT code, r²SCAN single point with density of states (10 atoms, 324 k-points, 2,048-point k-mesh for the density of states): 30 s on 16 vCPUs (AMD EPYC)."]}}